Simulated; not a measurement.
{"formula": "AgCo2S4", "space_group": "Fd-3m", "property": "relaxed structure and formation energy", "method": {"name": "r²SCAN", "program": "dft", "known_error": "On compounds other than oxides and halides in our tests, it missed measured formation enthalpies by 0.06 eV per atom and volumes by 1.6% on average. Its competing phases and elements may have used any of our builds. Put on one zero, their energies agreed within 0.13 meV per atom in nine of ten, but about one magnetic run in fifty ended in another state."}, "notes": ["A learned potential took the relaxation's first steps, and DFT finished it. No distortion of lower symmetry was looked for, except any that an order of spins or orbitals brings, so the crystal may be unstable against one.", "The hull is built from a list of measured and predicted phases of these elements, in the same method. Most of those were relaxed by a learned potential and then loosely by DFT, which in a few left the potential's cell as it was.", "In our tests the cohesive energies of 22 transition metals missed by 0.4 eV per atom on average, and a compound carries its elements' errors in proportion.", "The states at the Fermi level are averaged over about 0.1 eV.", "Our list of phases has no other structure of this formula, so none was compared."], "structure": {"origin_choice": 2, "cell": {"a": 9.707}, "sites": [["Ag", "8a", 0.125, 0.125, 0.125], ["Co", "16d", 0.5, 0.5, 0.5], ["S", "32e", 0.2684, 0.2684, 0.2684]], "relaxed_in": "r²SCAN", "before_relaxation": {"source": "a calculated one, made by putting other elements into a structure from the Materials Project or the Crystallography Open Database and relaxing it with the learned potential PET-OMat", "space_group": "Fd-3m", "origin_choice": 2, "cell": {"a": 9.758}, "sites": [["Ag", "8a", 0.125, 0.125, 0.125], ["Co", "16d", 0.5, 0.5, 0.5], ["S", "32e", 0.2694, 0.2694, 0.2694]]}}, "values": {"formation_energy_eV_per_atom": -0.399, "energy_above_hull_meV_per_atom": 29, "cohesive_energy_eV_per_atom": 3.85, "band_gap_eV": 0.0, "states_at_fermi_level_per_eV_per_atom": 0.56, "unenhanced_sommerfeld_coefficient_mJ_per_K2_per_mol_of_atoms": 1.32, "density_g_per_cm3": 5.14, "volume_Å3_per_atom": 16.33, "magnetic_order": "none", "dimensions_of_bonding": 3, "is_polar": false, "nearest_neighbours_Å": {"Co–S": 2.26, "Ag–S": 2.41}, "neighbours": {"Ag": "4 S at 2.41 Å [AgS₄ tetrahedron]", "Co": "6 S at 2.26 Å [CoS₆ octahedron, angles 81 to 99°]", "S": "3 Co at 2.26 Å and 1 Ag at 2.41 Å"}, "shortest_distances_of_other_pairs_Å": {"Co–Co": 3.43}, "lowest_mixture_of_other_formulas": [{"formula": "AgCoS2", "space_group": "R-3m", "share_of_atoms": 0.571, "formation_energy_eV_per_atom": -0.405, "structure_is_from": "OQMD"}, {"formula": "CoS2", "space_group": "Pa-3", "share_of_atoms": 0.429, "formation_energy_eV_per_atom": -0.46, "structure_is_from": "the Materials Project"}], "energy_above_that_mixture_meV_per_atom": 29}, "notes_on_the_results": {"notes": ["Through its 4 S, Ag shares corners with 12 Co. Through its 6 S, Co shares edges with 6 Co, and corners with 6 Ag.", "The formation energy is relative to fcc Ag, ferromagnetic fcc Co (lower in r²SCAN than its usual form) and orthorhombic S₈.", "The relaxed crystal is itself among the listed phases, one built by analogy with a form of CuCo₂S₄.", "No lower state came from starting with parallel or opposed spins."]}, "run_times": {"relaxation_and_ground_state": ["The learned potential PET-OMat, first guess at the structure, which DFT may not use (14 atoms): 6 s on 4 vCPUs (Intel Xeon).", "r²SCAN single point, 11 runs (14 atoms): from 9 s (5×5×5 k-mesh, light settings) to 32 s (5×5×5 k-mesh, spin-polarised, light settings) on 4 vCPUs (AMD EPYC), summing to 3.0 min.", "r²SCAN single point, 4 runs (28 atoms, spin-polarised, light settings): from 19 s (64 k-points) to 32 s (108 k-points) on 16 vCPUs (AMD EPYC), summing to 1.8 min.", "r²SCAN relaxation (14 atoms, 6×6×6 k-mesh, 5 steps): 7 s on 16 vCPUs (AMD EPYC).", "r²SCAN single point with band energies (14 atoms, 6×6×6 k-mesh, bands at 45 k-points): 20 s on 4 vCPUs (AMD EPYC).", "Together these used 44 vCPU-minutes."]}}